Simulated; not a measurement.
{"formula": "PdAgAu", "space_group": "C2/m", "property": "electric field gradients and quadrupole couplings", "method": {"name": "r²SCAN", "program": "our DFT code", "known_error": "These runs use's own PAW data, which differ from the ground state's."}, "notes": ["The gradients are for atoms at rest. Vzz is the tensor's principal value of largest size. A coupling is the size of eQVzz/h, for the isotope's tabulated quadrupole moment Q (Stone, IAEA, INDC(NDS)-0833, 2021).", "Spin–orbit coupling is left out, which can move the gradients at and beside Au. In our tests it moved some heavy elements' by next to nothing, and Bi's in Bi₂Se₃ by over half."], "caution": "Some of these results are doubtful; see the notes after them.", "structure": {"cell": {"a": 10.558, "b": 2.852, "c": 6.863, "beta": 106.5}, "sites": [["Pd", "4i", 0.1943, 0, 0.1354], ["Ag", "4i", 0.1413, 0, 0.5308], ["Au", "4i", 0.4727, 0, 0.1935]], "relaxed_in": "r²SCAN", "starting_structure": "a calculated one from the Alexandria database"}, "values": {"sites": {"Pd": {"Vzz_1e21_V_per_m2": 0.96, "asymmetry": 0.18, "isotope": "105Pd", "quadrupole_coupling_size_MHz": 15.4, "highest_NQR_line_MHz": 4.59}, "Ag": {"Vzz_1e21_V_per_m2": -3.06, "asymmetry": 0.15}, "Au": {"Vzz_1e21_V_per_m2": 5.32, "asymmetry": 0.24, "Vzz_axis": "along c", "isotope": "197Au", "quadrupole_coupling_size_MHz": 70.4, "highest_NQR_line_MHz": 35.5}}}, "ground_state": {"method": "r²SCAN", "program": "our DFT code", "energy_above_hull_meV_per_atom": 25, "magnetic_order": "none"}, "notes_on_the_results": {"notes": ["By Löwdin's projections in our DFT code, Au's d orbitals hold 9.77 electrons, and dxy + dx²−y² − (dxz + dyz)/2 − dz² is −0.01, with z along the axis of Vzz. These counts move charge from anions to cations, so they compare only between sites with like neighbours, and to about 0.03 electron. A positive imbalance makes Vzz more positive, but uneven p orbitals, which aren't counted, often outweigh it.", "The gradient at Pd is what is left of large parts that cancel. In our repeats of gradients over 0.3 × 10²¹ V/m² that passed our other checks, our DFT code's and VASP's sizes differed by over a quarter at 3 of 36 sites of Pd.", "The gradient at Au is less sure than the known error says. Those of linear gold(I) were 11 to 38% too small, and those of square-planar gold(III) up to 1.9 mm/s off, most of all where the measured one is near zero.", "At Pd and Ag, a coarser mesh of k-points may change the gradient by up to a quarter, or by 0.04 × 10²¹ V/m² where it is small.", "The remaining notes are on the crystal's structure and ground state.", "Another structure of this formula, one built by analogy with a form of LiPdAu, in space group C2, lies 25 meV per atom below the crystal."]}, "run_times": {"this_property": ["Our DFT code, r²SCAN single point with electric field gradients (6 atoms, 3,840 k-points): 35 s on 16 vCPUs (Intel Xeon).", "Our DFT code, r²SCAN single point with electric field gradients on a coarser k-mesh as a check (6 atoms, 1,800 k-points): 35 s on 4 vCPUs (Intel Xeon).", "Our DFT code, r²SCAN single point (6 atoms, 972 k-points): 51 s on 4 vCPUs (AMD EPYC).", "Together these used 15 vCPU-minutes."]}}